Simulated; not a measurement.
{"formula": "Ca2Au4InGa3", "space_group": "P-4m2", "property": "optical response and colour of a metal", "method": {"name": "r²SCAN", "program": "dft", "known_error": "In our tests on 21 metals, its reflectance near 633 nm missed the measured one by 4 percentage points in the median, but by 19 to 28 in copper, TiN and AuAl₂, and in an earlier test by 38 in VN."}, "notes": ["The spectrum is that of independent particles, without local fields or spin–orbit coupling. The free electrons' damping isn't calculated, but taken as 0.1 eV. The transitions between bands are smeared by 0.1 eV, and their lifetimes, which would smooth peaks and dips, are left out.", "A reflectance is a flat surface's at normal incidence, and the colour is that of its mirror reflection in daylight. They and ε are means over polarisations. The film is free-standing and has that mean ε, and the sunlight is AM1.5G. The sphere is far smaller than the wavelength, and a value for a range is a mean over photon energy. The dip is the lowest clear local minimum from 390 to 750 nm, and its place is only rough.", "r²SCAN puts the filled d bands of Au too high, so any transitions from them begin too low, in a true metal by some tenths of an eV.", "The lowest plasmon is taken as the first energy at which ε₁ rises through zero with an ε₂ under 2, or under 5 if that zero is sharp. The strongest peak of energy loss can lie far higher. Over 8 eV ε₁ often grazes zero, so the plasmon can be many eV wide, and another zero could have counted. Its energy hasn't been tested against measurement."], "values": {"unscreened_plasma_energy_of_free_electrons_eV": 5.68, "least_unscreened_plasma_energy_over_polarisations_eV": 4.61, "polarisation_of_plasmon_and_onset": "across c", "lowest_plasmon_eV": 10.99, "interband_onset_eV": null, "reflectance_percent": {"450 nm": 63, "550 nm": 70, "633 nm": 67, "650 nm": 65}, "permittivity_at_633_nm": {"ε1": -11, "ε2": 21}, "dip_in_reflectance": {"wavelength_nm": 700, "reflectance_percent": 61}, "interband_ε2": {"0.5 eV": 98, "0.75 eV": 48, "1 eV": 30, "1.25 eV": 21, "1.5 eV": 16, "2 eV": 20, "3 eV": 5.4, "5 eV": 6.0}, "plasmonic_quality_−ε1/ε2_at_633_nm": 0.53, "colour_CIELAB": {"L*": 87, "a*": -4, "b*": 6, "C*": 7}, "sunlight_absorbed_by_an_opaque_piece_percent": 29, "daylight_through_a_10_nm_film_percent": 27, "width_of_hyperbolic_range_eV": 0.0, "absorption_of_a_small_sphere_in_water_um2_per_um3": {"400 to 700 nm": 26, "700 to 1350 nm": 4.9}, "mean_interband_ε2_from_800_to_2500_nm": 38}, "structure": {"cell": {"a": 4.383, "c": 10.978}, "sites": [["Ca", "2g", 0, 0.5, 0.2401], ["Au", "1a", 0, 0, 0], ["Au", "1b", 0.5, 0.5, 0], ["Au", "2g", 0, 0.5, 0.6481], ["In", "1c", 0.5, 0.5, 0.5], ["Ga", "1d", 0, 0, 0.5], ["Ga", "2g", 0, 0.5, 0.8747]], "relaxed_in": "r²SCAN", "starting_structure": "a calculated one from the Alexandria database"}, "ground_state": {"method": "r²SCAN", "program": "dft", "energy_above_hull_meV_per_atom": 8, "magnetic_order": "none"}, "notes_on_the_results": {"notes": ["The free electrons' plasma energy is 5.68 eV (6.2 across c and 4.6 along c). The plasmon is given for light polarised across c, where the crystal conducts best. With the transitions between bands, the lowest plasmon lies at 10.99 eV, where that polarisation's ε₁ rises through zero and ε₂, with the free electrons' part, is 1.3.", "Up to 8 eV, the mean ε₂ of the transitions between bands has local peaks of 21 at 1.9 eV and 7.1 at 3.5 eV. For light polarised across c, the ε₂ of the transitions between bands is already over 1 at 0.3 eV, the lowest energy that is looked at, so no onset is given. A clear window, in which it stays under 1 just above the plasmon, is looked for only where the plasmon lies under 5 eV.", "Between 0.5 and 5 eV, a small sphere of it in water absorbs with its most prominent peak at 3.04 eV, where its cross-section for each volume is 56 μm² per μm³ and ε is −1.7 + 5.1i for the polarisation that absorbs most. By 5 eV that cross-section has risen further, to 76. The sphere's plasmon needs ε₁ near −3.5 and a small ε₂."]}, "run_times": {"this_property": ["r²SCAN single point with independent-particle optics (10 atoms, 294 k-points, 147-point k-mesh for the optics, 149 bands, k·p interpolation between the k-points): 2.1 min on 4 vCPUs (AMD EPYC)."]}}